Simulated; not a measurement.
{"formula": "Y10Ta4O25", "space_group": "Pm", "property": "spin–orbit splittings at the band edges", "method": {"name": "r²SCAN with spin–orbit coupling", "program": "dft", "known_error": "In our tests on 11 semiconductors with no atom heavier than tellurium, r²SCAN's split-off energies were typically 5% under the measured ones (in Carrier and Wei, arXiv:cond-mat/0403409), while its gaps are usually too narrow, and its spin splittings have had only one test against measurement (Sakano et al., arXiv:1205.3005)."}, "notes": ["The bands, and so the gap, were made self-consistent with spin–orbit coupling, with no atom moved.", "Coordinates of k are in the reciprocal axes of the conventional cell.", "The remaining notes are on the crystal's structure and ground state.", "In a wide-gap oxide of Ti, V, Nb, Ta, Mo or W, the gap in r²SCAN is typically 0 to 15% below the measured edge of absorption, by our tests."], "caution": "The crystal's structure or ground state is in some doubt; see the notes after the results.", "structure": {"cell": {"a": 6.449, "b": 3.715, "c": 42.509, "beta": 92.95}, "sites": [["Y", "1a", 0, 0, 0], ["Y", "1a", 0.0293, 0, 0.2076], ["Y", "1a", 0.121, 0, 0.4256], ["Y", "1a", 0.1891, 0, 0.639], ["Y", "1a", 0.2788, 0, 0.8571], ["Y", "1a", 0.3323, 0, 0.0739], ["Y", "1a", 0.4021, 0, 0.2821], ["Y", "1a", 0.4703, 0, 0.4952], ["Y", "1a", 0.5586, 0, 0.7133], ["Y", "1a", 0.6244, 0, 0.9273], ["Y", "1a", 0.751, 0, 0.3513], ["Y", "1a", 0.8397, 0, 0.5694], ["Y", "1a", 0.9075, 0, 0.7829], ["Y", "1b", 0.1082, 0.5, 0.93], ["Y", "1b", 0.2348, 0.5, 0.3557], ["Y", "1b", 0.3909, 0.5, 0.787], ["Y", "1b", 0.5138, 0.5, 0.2124], ["Y", "1b", 0.6734, 0.5, 0.6433], ["Y", "1b", 0.829, 0.5, 0.0707], ["Y", "1b", 0.9546, 0.5, 0.4994], ["Ta", "1a", 0.6765, 0, 0.1428], ["Ta", "1b", 0.0351, 0.5, 0.7141], ["Ta", "1b", 0.1586, 0.5, 0.1393], ["Ta", "1b", 0.3163, 0.5, 0.5703], ["Ta", "1b", 0.4723, 0.5, 0.0025], ["Ta", "1b", 0.598, 0.5, 0.4265], ["Ta", "1b", 0.7543, 0.5, 0.858], ["Ta", "1b", 0.8813, 0.5, 0.2823], ["O", "1a", -0.0067, 0, 0.0528], ["O", "1a", -0.0261, 0, 0.1559], ["O", "1a", 0.0661, 0, 0.3739], ["O", "1a", 0.1329, 0, 0.4786], ["O", "1a", 0.2237, 0, 0.8053], ["O", "1a", 0.2437, 0, 0.5784], ["O", "1a", 0.2894, 0, 0.91], ["O", "1a", 0.3096, 0, 0.1343], ["O", "1a", 0.3373, 0, 0.2314], ["O", "1a", 0.3971, 0, 0.0099], ["O", "1a", 0.4128, 0, 0.3352], ["O", "1a", 0.5053, 0, 0.6615], ["O", "1a", 0.525, 0, 0.4345], ["O", "1a", 0.57, 0, 0.7663], ["O", "1a", 0.6521, 0, 0.0969], ["O", "1a", 0.6813, 0, 0.8658], ["O", "1a", 0.6705, 0, 0.1919], ["O", "1a", 0.7866, 0, 0.5176], ["O", "1a", 0.8118, 0, 0.2901], ["O", "1a", 0.8514, 0, 0.6224], ["O", "1a", 0.9434, 0, 0.9485], ["O", "1a", 0.9626, 0, 0.7222], ["O", "1b", 0.0086, 0.5, 0.5557], ["O", "1b", 0.0436, 0.5, 0.7623], ["O", "1b", 0.0531, 0.5, 0.8654], ["O", "1b", 0.0708, 0.5, 0.669], ["O", "1b", 0.1662, 0.5, 0.9865], ["O", "1b", 0.1972, 0.5, 0.0938], ["O", "1b", 0.1784, 0.5, 0.2894], ["O", "1b", 0.1988, 0.5, 0.1858], ["O", "1b", 0.29, 0.5, 0.4117], ["O", "1b", 0.3252, 0.5, 0.6186], ["O", "1b", 0.3337, 0.5, 0.7209], ["O", "1b", 0.3517, 0.5, 0.5251], ["O", "1b", 0.4464, 0.5, 0.8431], ["O", "1b", 0.486, 0.5, 0.0506], ["O", "1b", 0.5129, 0.5, 0.9572], ["O", "1b", 0.5538, 0.5, 0.1505], ["O", "1b", 0.5732, 0.5, 0.2685], ["O", "1b", 0.6059, 0.5, 0.4747], ["O", "1b", 0.6148, 0.5, 0.5769], ["O", "1b", 0.6348, 0.5, 0.3814], ["O", "1b", 0.7274, 0.5, 0.6995], ["O", "1b", 0.759, 0.5, 0.9061], ["O", "1b", 0.7726, 0.5, 0.0088], ["O", "1b", 0.7925, 0.5, 0.813], ["O", "1b", 0.8742, 0.5, 0.124], ["O", "1b", 0.8854, 0.5, 0.3305], ["O", "1b", 0.8965, 0.5, 0.4333], ["O", "1b", 0.9136, 0.5, 0.2364]], "relaxed_in": "r²SCAN", "starting_structure": "a calculated one from the Materials Project"}, "values": {"r²SCAN_gap_without_the_coupling_eV": 3.84, "r²SCAN_gap_with_the_coupling_eV": 3.81, "valence_top_at": "zone-boundary point k = (0.5, 0, −0.5)", "conduction_bottom_at": "Γ", "valence_spin_splitting_meV": 0, "valence_spin_splitting_coefficient_α_eV_Å": "under 0.05", "conduction_spin_splitting_meV": 0, "conduction_spin_splitting_coefficient_α_eV_Å": "under 0.05"}, "ground_state": {"method": "r²SCAN", "program": "dft", "energy_above_hull_meV_per_atom": 47, "magnetic_order": "none"}, "notes_on_the_results": {"notes": ["Without the coupling, neither edge is a threefold level that lies clear of the other bands, so no split-off energy is given.", "Spins at the valence edge: the band's two branches lie within 1 meV of each other. Near the zone-boundary point k = (0.5, 0, −0.5) they have no splitting that is linear in k, or one with a coefficient under 0.05 eV Å. The fit gives about 0.006, which is too small to be resolved here.", "Spins at the conduction edge: the band's two branches lie within 1 meV of each other. Near Γ they have no splitting that is linear in k, or one with a coefficient under 0.05 eV Å. The fit gives about 0.029, which is too small to be resolved here.", "The remaining notes are on the crystal's structure and ground state.", "The crystal's relaxation moved far from the starting structure."]}, "run_times": {"this_property": ["r²SCAN+SOC single point with band energies (78 atoms, 18 k-points, with a search for the band edges over many further k-points): 37 min on 16 vCPUs (Intel Xeon)."]}}